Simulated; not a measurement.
{"formula": "CaPd2Al2", "space_group": "P4/nmm", "property": "relaxed structure and formation energy", "method": {"name": "r²SCAN", "program": "dft", "known_error": "On alloys and other crystals with few anions or none in our tests, it missed measured formation enthalpies by 0.05 eV per atom and volumes by 1.5% on average. Its competing phases and elements may have used one too. Put on one zero, their energies agreed within 0.13 meV per atom in nine of ten, but about one magnetic run in fifty ended in another state."}, "notes": ["A learned potential took the relaxation's first steps, and DFT finished it. No distortion of lower symmetry was looked for, except any that an order of spins or orbitals brings, so the crystal may be unstable against one.", "The hull is built from a list of measured and predicted phases of these elements, in the same method. Most of those were relaxed by a learned potential and then loosely by DFT, which in a few left the potential's cell as it was.", "In our tests the cohesive energies of 22 transition metals missed by 0.4 eV per atom on average, and a compound carries its elements' errors in proportion.", "The states at the Fermi level are averaged over about 0.1 eV.", "A label such as Pd1 counts that element's sites, in the structure's order.", "The formation energy is relative to fcc Ca, fcc Pd (ferromagnetic in r²SCAN, unlike the real metal; the moments lower that metal by about 10 meV per Pd atom) and fcc Al.", "Our list of phases has no other structure of this formula, so none was compared."], "values": {"formation_energy_eV_per_atom": -0.804, "energy_above_hull_meV_per_atom": 29, "cohesive_energy_eV_per_atom": 4.3, "band_gap_eV": 0.0, "states_at_fermi_level_per_eV_per_atom": 0.48, "unenhanced_sommerfeld_coefficient_mJ_per_K2_per_mol_of_atoms": 1.12, "density_g_per_cm3": 5.4, "volume_Å3_per_atom": 18.88, "magnetic_order": "none", "dimensions_of_bonding": 3, "is_polar": false, "nearest_neighbours_Å": {"Pd–Al": 2.48, "Ca–Pd": 3.29}, "neighbours": {"Ca": "8 Pd (4 at 3.29 and 4 at 3.30 Å) and 8 Al (4 at 3.30 and 4 at 3.35 Å)", "Pd1": "4 Al at 2.49 Å, 4 Pd at 3.06 Å and 4 Ca at 3.29 Å [distorted cuboctahedron]", "Pd2": "5 Al (1 at 2.48 and 4 at 2.54 Å) and 4 Ca at 3.30 Å", "Al1": "4 Pd at 2.54 Å, 4 Al at 3.06 Å and 4 Ca at 3.35 Å [distorted cuboctahedron]", "Al2": "5 Pd (1 at 2.48 and 4 at 2.49 Å) and 4 Ca at 3.30 Å"}, "lowest_mixture_of_other_formulas": [{"formula": "CaPd2Al3", "space_group": "P6/mmm", "share_of_atoms": 0.4, "formation_energy_eV_per_atom": -0.808}, {"formula": "Ca2Pd2Al", "space_group": "C2/c", "share_of_atoms": 0.333, "formation_energy_eV_per_atom": -0.787, "structure_is_from": "the Materials Project"}, {"formula": "PdAl", "space_group": "P2_13", "share_of_atoms": 0.267, "formation_energy_eV_per_atom": -0.926, "structure_is_from": "the Materials Project"}], "energy_above_that_mixture_meV_per_atom": 29}, "structure": {"origin_choice": 2, "cell": {"a": 4.33, "c": 10.07}, "sites": [["Ca", "2c", 0.25, 0.25, 0.2455], ["Pd", "2a", 0.75, 0.25, 0], ["Pd", "2c", 0.25, 0.25, 0.6318], ["Al", "2b", 0.75, 0.25, 0.5], ["Al", "2c", 0.25, 0.25, 0.8777]], "relaxed_in": "r²SCAN", "before_relaxation": {"source": "a calculated one from the Alexandria database", "space_group": "P4/nmm", "origin_choice": 2, "cell": {"a": 4.358, "c": 10.123}, "sites": [["Ca", "2c", 0.25, 0.25, 0.2448], ["Pd", "2a", 0.75, 0.25, 0], ["Pd", "2c", 0.25, 0.25, 0.6316], ["Al", "2b", 0.75, 0.25, 0.5], ["Al", "2c", 0.25, 0.25, 0.8773]]}}, "notes_on_the_results": {"notes": ["The relaxed crystal is itself among the listed phases, one from Alexandria.", "No lower state came from starting with parallel or opposed spins."]}, "run_times": {"relaxation_and_ground_state": ["The learned potential PET-MAD, first guess at the structure, which DFT may not use (10 atoms): 9 s on 4 vCPUs (Intel Xeon).", "r²SCAN single point, 10 runs (10 atoms): from 7 s (196 k-points, light settings) to 28 s (192 k-points, spin-polarised, light settings) on 4 vCPUs (AMD EPYC), summing to 2.3 min.", "r²SCAN single point, 3 runs (20 atoms, spin-polarised, light settings): from 11 s (98 k-points) to 19 s (128 k-points) on 16 vCPUs (AMD EPYC), summing to 47 s.", "r²SCAN relaxation (10 atoms, 196 k-points, 4 steps): 16 s on 4 vCPUs (AMD EPYC).", "r²SCAN single point with band energies (10 atoms, 256 k-points, bands at 126 k-points): 8 s on 16 vCPUs (AMD EPYC).", "Together these used 25 vCPU-minutes."]}}